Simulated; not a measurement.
{"formula": "BaGa4Se7", "space_group": "Pmn2_1", "property": "Bader charges", "method": {"name": "r²SCAN+rVV10, with Bader's analysis of the density", "program": "our DFT code", "known_error": "In our tests on over 100 crystals, our DFT code's and VASP's mean charges of an element differed by 0.01 e in the median, and by about 0.3 e at most, in perchlorates, where our DFT code's match a calculation with all the electrons."}, "notes": ["A Bader charge is not an oxidation state: in a salt it's usually smaller, and in an alloy it also counts how the atoms share the space.", "Our own script averages the atoms' charges, and gives any maximum of the density on a bond between two like atoms of a non-metal or metalloid to those atoms.", "The remaining notes are on the crystal's structure and ground state.", "The gap in r²SCAN+rVV10 is typically 20 to 30% too narrow, by our tests."], "values": {"mean_charges_e": {"Ba": 1.55, "Ga": 1.07, "Se": -0.83}, "mean_basin_volumes_Å3": {"Ba": 29.8, "Ga": 14.1, "Se": 32.2}}, "structure": {"cell": {"a": 15.383, "b": 6.51, "c": 6.217}, "sites": [["Ba", "2a", 0, 0.157, 0], ["Ga", "4b", 0.1204, 0.6698, 0.3649], ["Ga", "4b", 0.2487, 0.1849, 0.3816], ["Se", "2a", 0, 0.8686, 0.4893], ["Se", "4b", 0.1119, 0.321, 0.4799], ["Se", "4b", 0.1127, 0.6895, 0.9804], ["Se", "4b", 0.2423, 0.1775, 0.9857]], "relaxed_in": "r²SCAN+rVV10", "starting_structure": "a calculated one from the Alexandria database"}, "ground_state": {"method": "r²SCAN+rVV10", "program": "our DFT code", "energy_above_hull_meV_per_atom": 3, "magnetic_order": "none"}, "run_times": {"this_property": ["Our DFT code, r²SCAN+rVV10 single point with Bader charges (24 atoms, 60 k-points): 49 s on 16 vCPUs (Intel Xeon)."]}}